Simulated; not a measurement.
{"formula": "Na3I2Br", "space_group": "Immm", "property": "relaxed structure and formation energy", "method": {"name": "r²SCAN+rVV10", "program": "our DFT code"}, "notes": ["A learned potential took the relaxation's first steps, and DFT finished it. No distortion of lower symmetry was looked for, except any that an order of spins or orbitals brings, so the crystal may be unstable against one.", "The values with spin–orbit coupling rest on a further run, with no atom moved. All the others leave it out. In our tests on six compounds, our DFT code and VASP differed by 0.01 eV per atom on average in the coupling's effect on the formation energy.", "The hull is built from a list of measured and predicted phases of these elements, in the same method. Most of those were relaxed by a learned potential and then loosely by DFT, which in a few left the potential's cell as it was.", "A label such as Na1 counts that element's sites, in the structure's order.", "The formation energy is relative to bcc Na, solid I₂ and solid Br₂.", "Our list of phases has no other structure of this formula, so none was compared.", "The gap of a halide in r²SCAN+rVV10 is typically 25 to 35% too narrow, by our tests.", "With spin–orbit coupling a gap in r²SCAN+rVV10 is usually too narrow, so it needn't be nearer the real one than the gap without."], "structure": {"cell": {"a": 4.403, "b": 6.257, "c": 13.24}, "sites": [["Na", "2a", 0, 0, 0], ["Na", "4i", 0, 0, 0.347], ["I", "4j", 0.5, 0, 0.1685], ["Br", "2d", 0.5, 0, 0.5]], "relaxed_in": "r²SCAN+rVV10", "before_relaxation": {"source": "a calculated one from the Alexandria database", "space_group": "Immm", "cell": {"a": 4.467, "b": 6.391, "c": 13.591}, "sites": [["Na", "2a", 0, 0, 0], ["Na", "4i", 0, 0, 0.347], ["I", "4j", 0.5, 0, 0.1682], ["Br", "2d", 0.5, 0, 0.5]]}}, "values": {"formation_energy_eV_per_atom": -1.57, "energy_above_hull_meV_per_atom": 11, "cohesive_energy_eV_per_atom": 2.87, "band_gap_eV": 4.34, "gap_is_direct": false, "least_direct_gap_eV": 4.35, "density_g_per_cm3": 3.67, "volume_Å3_per_atom": 30.4, "magnetic_order": "none", "formation_energy_with_spin_orbit_eV_per_atom": -1.559, "band_gap_with_spin_orbit_eV": 4.11, "least_direct_gap_with_spin_orbit_eV": 4.11, "dimensions_of_bonding": 3, "is_polar": false, "nearest_neighbours_Å": {"Na–Br": 2.99, "Na–I": 3.13}, "neighbours": {"Na1": "2 Br at 3.13 Å and 4 I at 3.13 Å [NaBr₂I₄ octahedron]", "Na2": "2 Br at 2.99 Å and 4 I (2 at 3.14 and 2 at 3.23 Å) [NaBr₂I₄ octahedron, angles 86 to 95°]", "I": "6 Na (2 at 3.13, 2 at 3.14 and 2 at 3.23 Å)", "Br": "6 Na (4 at 2.99 and 2 at 3.13 Å)"}, "lowest_mixture_of_other_formulas": [{"formula": "NaI", "space_group": "Fm-3m", "share_of_atoms": 0.667, "formation_energy_eV_per_atom": -1.472, "structure_is_from": "the Materials Project"}, {"formula": "NaBr", "space_group": "Fm-3m", "share_of_atoms": 0.333, "formation_energy_eV_per_atom": -1.8, "structure_is_from": "the Materials Project"}], "energy_above_that_mixture_meV_per_atom": 11}, "notes_on_the_results": {"notes": ["Through its 4 I and 2 Br, each Na shares edges with 12 Na, and corners with 6 Na (Na–Br/I–Na 173 to 180°).", "The relaxed crystal is itself among the listed phases, one from Alexandria.", "No moments survive from a start with parallel spins.", "The band gap is indirect, from the zone-boundary point k = (0, 0, 1) to Γ. The least direct gap lies at Γ. Here k is in the reciprocal axes of the conventional cell."], "on_the_method": {"known_error": "On compounds with a large volume per atom in our tests, it missed measured formation enthalpies by 0.06 eV per atom and volumes by 1.7% on average. Its competing phases and elements may have used any of our builds. Put on one zero, their energies agreed within 0.13 meV per atom in nine of ten, but about one magnetic run in fifty ended in another state."}}, "run_times": {"relaxation_and_ground_state": ["The learned potential PET-MAD, first guess at the structure, which DFT may not use (6 atoms): 9 s on 4 vCPUs (AMD EPYC).", "Our DFT code, r²SCAN+rVV10 single point, 3 runs (6 atoms): from 9 s (48 k-points, spin-polarised) to 16 s (192 k-points) on 4 vCPUs (Intel Xeon), summing to 34 s.", "Our DFT code, r²SCAN+rVV10 relaxation (6 atoms, 48 k-points, 5 steps): 13 s on 4 vCPUs (Intel Xeon).", "Our DFT code, r²SCAN+rVV10 single point with band energies, 2 runs (6 atoms, 48 k-points): 11 s (bands at 8 k-points) and 16 s (bands at 78 k-points) on 4 vCPUs (Intel Xeon).", "Our DFT code, r²SCAN+rVV10+SOC single point with band energies (6 atoms, 48 k-points, bands at 9 k-points): 27 s on 4 vCPUs (Intel Xeon).", "Our DFT code, r²SCAN+rVV10+SOC single point with band energies (6 atoms, 48 k-points, with a search for the band edges over many further k-points): 10 s on 16 vCPUs (Intel Xeon).", "Together these used 10 vCPU-minutes."]}}